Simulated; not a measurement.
{"property": "how strain changes a hop's barrier", "host": "rhombohedral LaAlO3", "formula": "LaAlO3", "defect": "F on a site of O paired with a vacancy of O", "symbol": "F_O–v_O", "method": "Plane-wave PAW DFT, in a supercell of 160 sites with one k-point away from Γ, Gaussian smearing of 0.01 eV and no symmetry, at 0 K and without vibrations, dispersion or spin–orbit coupling. The starts are the lowest form and the highest saddle of the lowest path for long-range travel that a search with elastic bands had found in r²SCAN, without strain and with an older build. That path keeps the vacancy within 4.6 Å of the guest. r²SCAN relaxed the atoms to 0.005 eV/Å without strain, and to 0.01 at each strain of the series. The saddle, to twice those forces, came from a minimum-mode search that tested its curvature and order once but not its ends, and was mostly followed by relaxations across that mode and our own Newton steps along it. HSE06 and PBEsol each moved the atoms again, without strain. Each method has its own lattice and elastic constants, and its cutoff's middle is 570 eV in r²SCAN, 510 eV in HSE06 and 510 eV in PBEsol. Each relaxed cell was searched for lower electronic states. A strained one starts from the unstrained structure and magnetic order, so another form may come lower under strain. Dipoles come from the stress less the perfect supercell's, averaged over the defect's own symmetry. Charged formation energies have Kumagai and Oba's correction, with r²SCAN's static permittivity and its slope in the strain. Their dipoles take the band edge's own slope, in place of the program's estimated offset. A barrier is a plain difference of energies.", "known_error": "This kind missed its check against measurements. The main methods missed five measured migration volumes, all small, by 93% of their mean size on average. Only one was in a host with a gap, germanium, where r²SCAN has the right sign but over twice the size. No saddle's anisotropy was checked. A migration volume can depend on the supercell's size, mostly in oxides and Ge. In r²SCAN a larger supercell changed 13 of 77 migration volumes by over 10% and 0.5 Å³, with a median of 19% among those. Ten of them were among the 32 in oxides, and two among the five in Ge.", "definitions": "Strain and stress are positive in tension. The conventional cell's a lies along x and its b in the plane of x and y, and tensors are listed as xx, yy, zz, yz, xz and xy. The elastic dipole is minus the formation energy's slope in the strain, with the atoms' chemical potentials fixed. The relaxation volume is that energy's slope in the pressure, where 1 Å³ is 6.24 meV/GPa. It's the crystal's change of volume at a fixed number of sites. An atom's listed neighbours are only its nearest, and may leave out bonds that are over about a tenth longer. So these volumes and the series leave out the new site that a vacancy's atom may take elsewhere, which its formation volume and enthalpy would include. A charged defect's values depend on where its electrons go, and have the Fermi level tied to the valence band's top unless they name the conduction band. Where a strain splits either edge, dipoles and slopes take its mean. The barrier is the saddle's energy over the lowest form's, which needn't lie beside it, and leaves out the defect's formation. The migration dipole is the saddle's less the mean over the lowest form's orientations, and a positive migration volume means that pressure raises the barrier. Under biaxial strain the crystal is a film on the named plane with a free face, and under uniaxial stress a bar along the named direction with free sides, both by linear elasticity. Slopes are for the printed orientation under each equivalent plane or direction. The series takes at each sign the one that lowers the energy most, as if the defect could turn, and does so for the form and the saddle separately, so it gives the easiest copy of this hop, which needn't be enough for long-range travel. The barrier's slopes hold only while a strain splits the lowest form's orientations by less than kT.", "notes": ["This host's stress is far from linear in a strain of 1%, so its elastic constants, and the volumes and slopes that rest on them, are rough.", "Another saddle on the path lay within 0.15 eV of this one, and could become the highest under strain.", "Another form lay within 0.15 eV of the lowest, and could fall below it under strain.", "This charge needn't be the stable one at a given Fermi level.", "The series has no value for the lowest form at a biaxial strain of -2% and a biaxial strain of -1%, since the whole supercell distorted, so the strained host may not be stable around it.", "In r²SCAN the search for lower electronic states lowered the saddle by 0.22 eV, and the values are for that lower state.", "The test that the saddle is of first order didn't settle.", "At a uniaxial strain of +1% in r²SCAN, the saddle may have changed its form, as its energy is 18 meV higher than the stresses account for.", "The series has no value for the saddle at a biaxial strain of -2%, since the whole supercell distorted, so the strained host may not be stable around it.", "The series has no value for the saddle at a uniaxial strain of -1%, since its run didn't finish."], "host_crystal": {"space_group": "R-3c", "a_b_c_Å": {"r²SCAN": [5.369, 5.369, 13.111], "HSE06": [5.359, 5.359, 13.07], "PBEsol": [5.354, 5.354, 13.05]}, "volume_per_atom_Å3": {"r²SCAN": 10.91, "HSE06": 10.83, "PBEsol": 10.8}, "bulk_modulus_GPa": {"r²SCAN": 200, "HSE06": 200, "PBEsol": 195}, "elastic_constants_in_r²SCAN_GPa": {"C11": 335, "C12": 164, "C13": 95, "C14": 47, "C24": -47, "C33": 427, "C44": 114, "C56": 47, "C66": 86}, "band_gap_eV": {"r²SCAN": 4.39, "HSE06": 5.46, "PBEsol": 3.94}, "gap_under_pressure_meV_per_GPa": {"r²SCAN": -5.9, "HSE06": -9.1, "PBEsol": -7.3}}, "lowest_form": {"charge": 1, "net_spin_μB": 0, "structure_in_r²SCAN": {"point_group_within_0.1_Å": "1", "in_words": "One F has 2 Al at 2.01 Å and 4 La at 2.63 to 2.89 Å, and lies on a site of O, which in the perfect crystal has 6 neighbours at a mean 2.42 Å. A site of O, which in the perfect crystal has 6 neighbours at a mean 2.42 Å, is empty, with 2 Al at 1.92 Å, 3 La at 2.51 to 2.67 Å and 1 La at 2.82 Å from its middle.", "nearest_atoms_Å": ["F 1.98 -0.31 -1.11", "Al -3.25 1.24 0.01", "Al -0.54 -0.33 2.20", "Al 2.14 1.31 0.07", "Al 2.14 -1.97 -2.23", "La -3.23 -1.86 1.12", "La -0.65 -0.32 -1.06", "La -3.23 1.22 3.28", "La 2.12 1.26 -3.32", "La 2.12 -1.92 1.15", "La -0.58 2.76 1.11", "La 4.87 -0.33 -1.08"]}, "Bader_charges_and_volumes_in_r²SCAN": "F -0.91 e and 10.3 Å³; the perfect host's Al +2.60 e and 3.0 Å³; the perfect host's La +2.14 e and 16.6 Å³; the perfect host's O -1.58 e and 11.6 Å³", "elastic_dipole_eV": {"r²SCAN": [-1.3, -0.1, 0.3, 0.4, -1.3, 1.6], "HSE06": [-1.1, 0.3, 0.4, 0.5, -1.3, 1.5], "PBEsol": [-2.2, 0.3, 0.3, 1.0, -1.9, 2.1]}, "relaxation_volume_Å3": {"r²SCAN": -0.3, "HSE06": -0.1, "PBEsol": -0.4}, "relaxation_volume_with_the_Fermi_level_at_the_conduction_band_Å3": {"r²SCAN": -1.3, "HSE06": -1.6, "PBEsol": -1.6}}, "saddle": {"charge": 1, "net_spin_μB": 0, "structure_in_r²SCAN": {"point_group_within_0.1_Å": "1", "in_words": "One F has 2 Al at 2.00 to 2.05 Å and 4 La at 2.65 to 2.87 Å, and lies on a site of O, which in the perfect crystal has 6 neighbours at a mean 2.42 Å. One O lies between the sites, with 1 Al at 1.76 Å and 2 La at 2.25 to 2.27 Å. A site of O, which in the perfect crystal has 6 neighbours at a mean 2.42 Å, is empty, with 2 Al at 1.99 to 2.01 Å and 4 La at 2.59 to 2.85 Å from its middle. A site of O, which in the perfect crystal has 6 neighbours at a mean 2.42 Å, is empty, with 2 Al at 1.97 to 1.99 Å, 1 La at 2.55 Å, 2 La at 2.72 to 2.79 Å and 1 La at 2.94 Å from its middle. The largest moments, in μB, are 0.22 on La, -0.20 on La, -0.20 on La and 0.14 on La.", "nearest_atoms_Å": ["F 1.31 1.43 -0.84", "O -0.42 -0.24 0.30", "Al -1.29 -1.78 0.26", "Al 1.51 -0.22 -2.04", "Al 1.45 3.04 0.34", "Al -1.25 1.50 2.52", "La 1.51 -0.17 1.47", "La -1.34 1.46 -0.87", "La 1.45 -3.27 -0.84", "La -1.25 -1.68 3.58", "La -1.25 -1.72 -3.04", "La 1.45 3.02 -3.06", "La -3.93 -0.13 1.39", "La 4.18 1.43 -0.82"]}, "Bader_charges_and_volumes_in_r²SCAN": "F -0.91 e and 10.3 Å³; O -1.57 e and 13.1 Å³", "elastic_dipole_eV": {"r²SCAN": [8.2, 0.9, 15.8, 2.3, -1.2, -1.4], "HSE06": [9.2, -0.6, 17.7, 2.5, -1.5, -0.8], "PBEsol": [8.3, -0.5, 14.3, 1.0, 0.9, -1.5]}, "relaxation_volume_Å3": {"r²SCAN": 6.5, "HSE06": 6.8, "PBEsol": 5.9}, "relaxation_volume_with_the_Fermi_level_at_the_conduction_band_Å3": {"r²SCAN": 5.5, "HSE06": 5.4, "PBEsol": 4.7}}, "hop": {"largest_moves_between_its_ends": "O by (1.2, -0.8, -2.1) Å", "barrier_eV": {"r²SCAN": 2.91, "HSE06": 3.11, "PBEsol": 2.83}, "migration_dipole_eV": {"r²SCAN": [8.9, 1.6, 15.5, 2.3, -1.2, -1.4], "HSE06": [9.6, -0.3, 17.3, 2.5, -1.5, -0.8], "PBEsol": [9.3, 0.5, 14.0, 1.0, 0.9, -1.5]}, "migration_volume_Å3": {"r²SCAN": 6.8, "HSE06": 7.0, "PBEsol": 6.4}, "slopes_of_the_barrier": {"meV_per_%_of_biaxial_strain": {"(0 0 1)": {"r²SCAN": -37, "HSE06": -16, "PBEsol": -31}}, "meV_per_%_of_strain_under_uniaxial_stress": {"[1 0 0]": {"r²SCAN": -50, "HSE06": -65, "PBEsol": -71}, "[1 1 0]": {"r²SCAN": 24, "HSE06": 30, "PBEsol": 60}, "[0 1 0]": {"r²SCAN": 1, "HSE06": 25, "PBEsol": -1}}}, "classical_rates_with_an_assumed_prefactor_of_1e13_per_s": {"at_400_°C": {"log10_of_hops_per_s": {"r²SCAN": -8.8, "HSE06": -10.3, "PBEsol": -8.2}, "factor_at_1_GPa_of_pressure": {"r²SCAN": 0.48, "HSE06": 0.47, "PBEsol": 0.5}, "range_of_the_methods_in_decades": 2.1}}}, "agreement_of_the_methods": "Each of the defect's volumes and slopes has 3 methods. Of the 8 that aren't close to zero, they differ on the sign of 1 (the uniaxial slope for the barrier on [0 1 0]), and their range is a median 26% of the largest size.", "series_in_r²SCAN": {"hydrostatic_pressure": {"volume_change_%": [-1.5, 0.0, 1.5], "pressure_GPa": [3.11, 0.0, -2.89], "lowest_form": {"mean_distance_from_F_to_its_2_nearest_Al_Å": [1.995, 2.011, 2.029], "mean_distance_from_an_empty_site_of_O_to_its_neighbours_Å": [2.396, 2.411, 2.426]}, "saddle": {"mean_distance_from_F_to_its_2_nearest_Al_Å": [2.006, 2.027, 2.048], "mean_distance_from_an_empty_site_of_O_to_its_neighbours_less_any_that_has_left_its_site_Å": [2.474, 2.489, 2.503]}, "barrier_eV": [3.033, 2.905, 2.777]}, "biaxial_strain_on_(0 0 1)": {"strain_%": [-2.0, -1.0, 0.0, 1.0, 2.0], "stress_GPa": [-9.87, -4.75, 0.0, 4.41, 8.51], "volume_change_per_unit_strain": 1.56, "lowest_form": {"mean_distance_from_F_to_its_2_nearest_Al_Å": [null, null, 2.011, 2.031, 2.052], "mean_distance_from_an_empty_site_of_O_to_its_neighbours_Å": [null, null, 2.411, 2.427, 2.444]}, "saddle": {"mean_distance_from_F_to_its_2_nearest_Al_Å": [null, 2.007, 2.027, 2.044, 2.066], "mean_distance_from_an_empty_site_of_O_to_its_neighbours_less_any_that_has_left_its_site_Å": [null, 2.473, 2.489, 2.504, 2.518]}, "barrier_eV": [null, null, 2.905, 2.835, 2.736]}, "uniaxial_stress_along_[1 0 0]_unless_another_is_named": {"strain_%": [-1.0, 0.0, 1.0], "stress_GPa": [-2.92, 0.0, 3.09], "volume_change_per_unit_strain": 0.35, "lowest_form": {"direction": ["[0 1 0]", null, "[1 1 0]"], "mean_distance_from_F_to_its_2_nearest_Al_Å": [2.003, 2.011, 2.027], "mean_distance_from_an_empty_site_of_O_to_its_neighbours_Å": [2.41, 2.411, 2.418]}, "saddle": {"mean_distance_from_F_to_its_2_nearest_Al_Å": [null, 2.027, 2.01], "mean_distance_from_an_empty_site_of_O_to_its_neighbours_less_any_that_has_left_its_site_Å": [null, 2.489, 2.493]}, "barrier_eV": [null, 2.905, 2.913]}}, "run_times": ["r²SCAN relaxation and search for lower states of the perfect supercell, in the DFT code (160 atoms): 339 s on 8 vCPUs (AMD EPYC).", "r²SCAN relaxation and search for lower states, in the DFT code (159 atoms): 206 s on 8 vCPUs (AMD EPYC).", "r²SCAN relaxations and searches for lower states under strain of the perfect supercell, in the DFT code, 5 runs (160 atoms): 477 to 950 s each on 8 vCPUs (AMD EPYC).", "r²SCAN relaxations and searches for lower states under strain, in the DFT code (159 atoms): 1,808 s on 8 vCPUs (Intel Xeon).", "r²SCAN saddle search and search for lower states, in the DFT code (159 atoms): 5,641 s on 8 vCPUs (Intel Xeon).", "r²SCAN saddle searches and searches for lower states under strain, in the DFT code (159 atoms): 5,689 s on 8 vCPUs (AMD EPYC).", "HSE06 relaxation and search for lower states of the perfect supercell, in the DFT code (160 atoms): 37 s on one H200.", "HSE06 relaxation and search for lower states, in the DFT code (159 atoms): 48 s on one H100.", "HSE06 saddle search and search for lower states, in the DFT code (159 atoms): 97 s on one H100.", "PBEsol relaxation and search for lower states of the perfect supercell, in the DFT code (160 atoms): 165 s on 8 vCPUs (AMD EPYC).", "PBEsol relaxation and search for lower states, in the DFT code (159 atoms): 159 s on 8 vCPUs (AMD EPYC 9755).", "PBEsol saddle search and search for lower states, in the DFT code (159 atoms): 2,494 s on 8 vCPUs (AMD EPYC 9755)."]}